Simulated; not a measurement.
{"formula": "TiRuIrAl", "space_group": "F-43m", "property": "Raman spectrum", "method": {"name": "harmonic modes at Γ, from force constants, Born charges and Raman tensors by perturbation theory in r²SCAN, with Placzek's formula for a powder's areas at 532 nm and 300 K, off resonance", "program": "The DFT code, with our own scripts for the modes, their symmetries and their areas", "known_error": "In our tests on 40 insulators, half of 110 measured Raman lines were met within 1.4%, and nine in ten within 7%."}, "notes": ["Strongest means of largest area. Widths aren't calculated, and a narrow line may stand taller.", "Stability away from Γ wasn't calculated.", "The values leave out spin–orbit coupling.", "The remaining notes are on the crystal's structure and ground state.", "In an intermetallic compound, boride, carbide or silicide of a transition metal, the gap in r²SCAN can be too wide as well as too narrow."], "caution": "Some of these results are doubtful; see the notes after them.", "structure": {"cell": {"a": 6.061}, "sites": [["Ti", "4a", 0, 0, 0], ["Ru", "4c", 0.25, 0.25, 0.25], ["Ir", "4d", 0.75, 0.75, 0.75], ["Al", "4b", 0.5, 0.5, 0.5]], "relaxed_in": "r²SCAN", "starting_structure": "a calculated one from the Open Quantum Materials Database"}, "values": {"lines_allowed_by_symmetry": 3, "strongest_line_cm-1": null, "strongest_line_percent_of_area": null, "strongest_line_efficiency_1e-9_per_cm_per_sr": null, "total_efficiency_1e-9_per_cm_per_sr": null, "lines": [{"frequency_cm-1": 218, "symmetry": "T2", "area_percent_of_strongest": null, "kinetic_energy_and_motion": "Ir 46%, Ru 42%"}, {"frequency_cm-1": 262, "symmetry": "T2", "area_percent_of_strongest": null, "kinetic_energy_and_motion": "Ti 66%, Ru 28%"}, {"frequency_cm-1": 329, "symmetry": "T2", "area_percent_of_strongest": null, "kinetic_energy_and_motion": "Al 85%"}], "optical_modes_by_where_symmetry_allows_them": {"Raman and infrared": "3T2"}, "mean_electronic_permittivity": 31.07}, "ground_state": {"method": "r²SCAN", "program": "dft", "energy_above_hull_meV_per_atom": 0, "magnetic_order": "none"}, "notes_on_the_results": {"notes": ["In r²SCAN the least direct gap is only 0.52 eV, under our limit of 0.7 eV, below which a response of third order depends strongly on the gap, and may not be converged. So the lines' areas are unsettled, and nothing that rests on them counts as a value.", "By the unsettled areas, the line of largest area, at 218 cm⁻¹ and of symmetry T2, has an efficiency of 4973 × 10⁻⁹ per cm and steradian, and 96% of the area of all the transverse lines. Together, they have 5207 × 10⁻⁹ per cm and steradian.", "With a least direct gap of only 0.52 eV in r²SCAN, the Raman strengths are rough, and in our test a gap of 1.2 eV gave ZnO the wrong strongest line. They grow fast as a gap narrows, so any error in the gap shows in them, and a laser of 2.33 eV that is near the real gap, or above it, gives other strengths, by resonance.", "Polar modes are given at their transverse frequencies, with only the Raman area that is scattered within about 15 cm⁻¹ of those. Their longitudinal and oblique waves scatter at other frequencies, up to 347 cm⁻¹, and are left out of the lines, the total and the shares."]}, "run_times": {"this_property": ["r²SCAN DFPT Γ-point phonons, permittivity and Born charges with their ground state (4 atoms, 9×9×9 k-mesh, 14×14×14 k-mesh for the density and further k-points of its own for the field's response): 41 s on 4 vCPUs (AMD EPYC).", "r²SCAN DFPT Raman tensors and χ⁽²⁾ with their ground state (4 atoms, 6×6×6 k-mesh, 16×16×16 k-mesh for the density and further k-points of its own for the field's response): 94 s on 16 vCPUs (AMD EPYC).", "Together these used 28 vCPU-minutes."]}}